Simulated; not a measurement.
{"formula": "La2Pt6SnB", "space_group": "R-3m", "property": "Mössbauer parameters", "of": {"nucleus": "119Sn"}, "method": {"name": "r²SCAN", "program": "dft", "known_error": "In our tests its isomer shifts missed 27 measured ones by 0.12 mm/s on average, and its splittings were typically a quarter off, and too large for tin(II)."}, "notes": ["The parameters are for atoms at rest. Velocities are for the γ ray of 23.87 keV. The splitting has the sign of eQVzz, for the excited level's tabulated quadrupole moment Q of −132 mb (Stone, IAEA, INDC(NDS)-0833, 2021).", "The isomer shift is against CaSnO₃ or SnO₂, from the density at the nucleus by a straight line that is fitted to the measured shifts of 27 sites. How well it ranks similar crystals hasn't been tested.", "Spin–orbit coupling is left out, which can move the gradients at and beside Pt and Sn. In our tests it moved some heavy elements' by next to nothing, and Bi's in Bi₂Se₃ by over half."], "structure": {"cell": {"a": 5.803, "c": 19.97}, "sites": [["La", "6c", 0, 0, 0.2761], ["Pt", "18h", 0.1626, 0.8374, 0.1062], ["Sn", "3a", 0, 0, 0], ["B", "3b", 0, 0, 0.5]], "relaxed_in": "r²SCAN", "starting_structure": "a calculated one from the Alexandria database"}, "values": {"sites": {"Sn": {"isomer_shift_mm_per_s": 1.38, "quadrupole_splitting_mm_per_s": 0.89, "Vzz_1e21_V_per_m2": -10.8, "asymmetry": 0, "Vzz_axis": "along c"}}}, "ground_state": {"method": "r²SCAN", "program": "dft", "energy_above_hull_meV_per_atom": 61, "magnetic_order": "none"}, "notes_on_the_results": {"notes": ["By Löwdin's projections, Sn's valence shell holds 1.31 s and 2.96 p electrons, of which the p orbital along the axis of Vzz holds 1.06 electrons, and the two across it 0.95 each on average. These counts move charge from anions to cations, so they compare only between sites with like neighbours, and to about 0.03 electron. In our tests an imbalance of under 0.2 electron followed the gradient poorly. In a few test crystals an s electron was worth about +3.6 mm/s of shift, and a p electron −0.4."]}, "run_times": {"this_property": ["r²SCAN single point with electric field gradients, 2 runs (10 atoms): 13 s (11×11×11 k-mesh) and 15 s (1,960 k-points) on 16 vCPUs (AMD EPYC).", "r²SCAN single point (10 atoms, 675 k-points): 24 s on 4 vCPUs (AMD EPYC).", "Together these used 9.1 vCPU-minutes."]}}